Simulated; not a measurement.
{"formula": "MoBr3", "space_group": "P6_3/mcm", "property": "band gap and magnetic moments under pressure", "method": {"name": "r²SCAN+U+rVV10 (U = 2.7 eV on Mo), from cells of slightly less and more volume with the shape and atoms relaxed, at 0 K", "program": "dft", "known_error": "In our tests of r²SCAN on nine mostly stiff crystals without moments, the gap's dE/d ln V was on average 1.0 eV from the measured one and its dE/dP 7 meV per GPa, though a soft crystal's error per GPa can be many times that, and those tests say nothing of a magnet's slopes."}, "notes": ["Its molecules, chains or layers are only weakly bound to one another, so the modulus, and any slope per GPa, is rough.", "The remaining notes are on the crystal's structure and ground state.", "A real form can lie above another if it is made at high pressure or temperature. DFT can also misrank two forms, as r²SCAN puts rutile above anatase, and hcp Co above bcc.", "r²SCAN+U+rVV10 can choose the wrong magnetic order, or give one to a crystal that really has none."], "caution": "The crystal's structure or ground state is in some doubt; see the notes after the results.", "values": {"gap_slope_with_pressure_meV_per_GPa": -108, "gap_slope_with_log_volume_eV": 1.41, "least_direct_gap_slope_with_log_volume_eV": 1.33, "log_moment_slope_with_log_volume": 0.1, "hydrostatic_bulk_modulus_GPa": 13.1}, "structure": {"cell": {"a": 6.558, "c": 6.422}, "sites": [["Mo", "2b", 0, 0, 0], ["Br", "6g", 0.3158, 0, 0.25]], "relaxed_in": "r²SCAN+U+rVV10 (U = 2.7 eV on Mo)", "starting_structure": "a measured one from the Crystallography Open Database"}, "ground_state": {"method": "r²SCAN+U+rVV10", "program": "dft", "energy_above_hull_meV_per_atom": 31, "band_gap_eV": 3.14, "magnetic_order": "antiferromagnetic"}, "notes_on_the_results": {"notes": ["With 2% less and more volume (steps of 0.02 in ln V), and the shape and atoms relaxed, in the same magnetic order, the pressure changes by +0.28 and −0.24 GPa, which is a bulk modulus of 13.1 GPa. Each 1% of volume changes a by 0.42% and c by 0.15%.", "The r²SCAN+U+rVV10 gap changes by −29 meV when squeezed and by +27 meV when stretched, so dE/d ln V is 1.41 eV and dE/dP is −107.8 meV per GPa.", "The least direct gap changes by −28 meV when squeezed and by +26 meV when stretched, so its dE/d ln V is 1.33 eV and its dE/dP is −101.6 meV per GPa.", "The integral of the spin density's size, which is 0.78 μB per atom, changes by −0.21% when squeezed and by +0.20% when stretched, so d ln m/d ln V is 0.10.", "The remaining notes are on the crystal's structure and ground state.", "The crystal's relaxation began in space group Pmmn with 16 atoms in the primitive cell, and ended within 0.03 Å of the higher symmetry of space group P6_3/mcm.", "The crystal lies 31 meV per atom above another structure of this formula, one built by analogy with a form of CrBr₃, in space group R-3.", "The gap in r²SCAN+U+rVV10 may be too narrow, but a U on Mo or W can also open a gap in a crystal that is really a metal.", "A U works against bonds between atoms of Mo or W, and favours moments in their place: in our tests with r²SCAN, it removed the pairs of MoO₂'s measured structure, and took the real La₂Mo₂O₇ from 9 to 67 meV per atom above the hull. Here such atoms have moments and lie near enough to bond, so those moments, the structure and any gap may be false, and the crystal may seem more stable than it is."]}, "run_times": {"this_property": ["r²SCAN+U+rVV10 relaxation in a fixed cell, 6 runs (16 atoms, 90 k-points, spin-polarised): from 14 s (1 step) to 47 s (3 steps) on 16 vCPUs (AMD EPYC), summing to 3.2 min.", "r²SCAN+U+rVV10 single point, 2 runs (8 atoms, 180 k-points, spin-polarised): 8 to 10 s each on 16 vCPUs (AMD EPYC).", "r²SCAN+U+rVV10 single point with band energies, 3 runs (8 atoms, 180 k-points, bands at 53 k-points, spin-polarised): 12 to 13 s each on 16 vCPUs (AMD EPYC), summing to 37 s.", "Together these used 65 vCPU-minutes."]}}